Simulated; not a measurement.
{"formula": "Na2PtF6", "space_group": "P4_2/mnm", "property": "spin–orbit splittings at the band edges", "method": {"name": "r²SCAN with spin–orbit coupling", "program": "dft", "known_error": "In our tests on 11 semiconductors with no atom heavier than tellurium, r²SCAN's split-off energies were typically 5% under the measured ones (in Carrier and Wei, arXiv:cond-mat/0403409), while its gaps are usually too narrow, and its spin splittings have had only one test against measurement (Sakano et al., arXiv:1205.3005)."}, "notes": ["The bands, and so the gap, were made self-consistent with spin–orbit coupling, with no atom moved.", "The crystal has an inversion, which with time reversal keeps every level twofold, so no band's spins are split.", "The remaining notes are on the crystal's structure and ground state.", "In our tests on compounds of Rh, Ir, Pd, Pt or Au with oxygen or a halogen, the gap in r²SCAN was typically 30 to 50% narrower than HSE06's, which may itself be too wide.", "With spin–orbit coupling a gap in r²SCAN is usually too narrow, so it needn't be nearer the real one than the gap without."], "structure": {"cell": {"a": 4.991, "c": 10.036}, "sites": [["Na", "4e", 0, 0, 0.3358], ["Pt", "2a", 0, 0, 0], ["F", "4f", 0.2756, 0.2756, 0], ["F", "8j", 0.3168, 0.3168, 0.3551]], "relaxed_in": "r²SCAN", "starting_structure": "a calculated one from the Alexandria database"}, "values": {"r²SCAN_gap_without_the_coupling_eV": 3.22, "r²SCAN_gap_with_the_coupling_eV": 3.03, "valence_top_at": "Γ", "conduction_bottom_at": "M", "valence_spin_splitting_meV": 0, "valence_spin_splitting_coefficient_α_eV_Å": 0, "conduction_spin_splitting_meV": 0, "conduction_spin_splitting_coefficient_α_eV_Å": 0}, "ground_state": {"method": "r²SCAN", "program": "dft", "energy_above_hull_meV_per_atom": 0, "magnetic_order": "none"}, "notes_on_the_results": {"notes": ["Without the coupling, neither edge is a threefold level that lies clear of the other bands, so no split-off energy is given."]}, "run_times": {"this_property": ["r²SCAN+SOC single point with band energies (18 atoms, 75 k-points, with a search for the band edges over many further k-points): 24 s on 16 vCPUs (Intel Xeon)."]}}